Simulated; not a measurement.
{"formula": "KAgPuS3", "space_group": "Cmcm", "property": "refractive index and optical absorption", "method": {"name": "r²SCAN+rVV10 by independent particles, moved to HSE06's gap, without excitons, local fields, phonons or spin–orbit coupling", "program": "dft", "known_error": "We have no test on magnets, and in our tests on 54 other crystals with direct gaps over 1.2 eV, it missed the refractive index measured below the gap by 3% on average."}, "notes": ["Spin–orbit coupling, which is left out, splits a partly filled f shell, and may change the gap and this spectrum markedly.", "The onsets share the error of HSE06's gap. We have no test on such magnets, and in our tests on four magnetic dioxides of actinides HSE06 missed the measured gap by 0.3 eV on average.", "The remaining notes are on the crystal's structure and ground state.", "A partly filled 5f shell has several states in r²SCAN, and a calculation can end in one that is up to 0.1 eV per atom above the lowest, with another gap and another ranking of the magnetic orders.", "r²SCAN puts the filled 5f levels of plutonium too high and the empty ones too low, so the real gap may be much wider than r²SCAN's.", "r²SCAN+rVV10 can choose the wrong magnetic order, or give one to a crystal that really has none."], "caution": "Some of these results are doubtful; see the notes after them.", "values": {"refractive_index_at_long_wavelengths": 2.61, "electronic_permittivity": 6.89, "refractive_index_at_589_nm": 3.45, "refractive_index_at_589_nm_by_polarisation": {"along a": 3.66, "along b": 2.46, "along c": 4.22}, "birefringence_at_long_wavelengths": 0.558, "birefringence_at_589_nm": 1.76, "abbe_number": null, "onset_of_direct_absorption_at_1_per_μm_eV": 1.68, "onset_above_band_gap_eV": 0.27, "onset_of_direct_absorption_at_10_per_μm_eV": 1.84, "direct_absorption_at_589_nm_per_μm": 20, "efficiency_of_an_ideal_solar_cell_0.5_μm_thick_by_direct_absorption_percent": 23.9}, "structure": {"cell": {"a": 4.093, "b": 13.676, "c": 10.436}, "sites": [["K", "4c", 0, 0.2601, 0.25], ["Ag", "4c", 0, 0.5482, 0.25], ["Pu", "4a", 0, 0, 0], ["S", "4c", 0, 0.9373, 0.25], ["S", "8f", 0, 0.3723, 0.539]], "relaxed_in": "r²SCAN+rVV10", "starting_structure": "a guess, made by putting other elements into another crystal's structure, and relaxing or resizing it with learned potentials"}, "ground_state": {"method": "r²SCAN+rVV10", "program": "dft", "energy_above_hull_meV_per_atom": 0, "magnetic_order": "antiferromagnetic", "kind_of_order_is_decided_in_this_method": false}, "notes_on_the_results": {"notes": ["Every transition is moved up by 0.95 eV, which makes the least direct gap 1.54 eV, as in HSE06. The band gap in HSE06 is 1.41 eV, and without phonons nothing is absorbed between the two.", "The transition across r²SCAN+rVV10's least direct gap is forbidden or nearly so: its Kane energy 2|p|²/m is under 0.01 eV. No transition at that point up to 3.0 eV higher has a mean Kane energy of 1 eV.", "Some polarisation reaches 1 per μm at 1.66 eV, and at 2.05 eV all of them do, a spread of 0.39 eV. By axis, it is first reached at 1.66 eV along a, 2.05 eV along b and 1.69 eV along c.", "Up to 9 eV, the mean ε₂, smoothed by 0.1 eV, has 5 peaks, of which the lowest in energy and the most prominent are 6.7 at 2.2 eV, 5.1 at 4.8 eV, 5.6 at 5.7 eV and 6.0 at 6.7 eV.", "Light of 589 nm lies above the direct gap, so the index there is the real part of a complex one, which we haven't tested and which can change fast with the wavelength. The mean index doesn't rise from 656 nm to 486, where it is 3.10 and 2.25, so it has no Abbe number.", "The mean indices, the absorption, its onsets and the efficiency are from n and k averaged over the three principal polarisations, whose permittivities are the eigenvalues of the complex tensor. The electronic permittivity is the mean of those eigenvalues in the static limit, and so needn't be the mean index squared. At 589 nm the three polarisations have indices of 2.46, 3.66 and 4.22, and coefficients 4πk/λ of 1.4, 21 and 38 per μm. Where the polarisations differ much, a real film or powder can be far from their mean, depending on its grains' size and orientation.", "Sunlight (AM1.5G) offers 32.5 mA/cm² above the band gap of 1.41 eV, of which a film 500 nm thick on a mirror, with no reflection at its front, absorbs 23.5 by direct transitions. With only the radiative loss of a perfect absorber with that gap, a film's efficiency would be 23.9%. That is as uncertain as the absorption near the edge.", "The shift exceeds the gap that it corrects, so the strength of the absorption near the edge is uncertain. Where that absorption is strong, the index is uncertain too, even at long wavelengths. In a magnet one shift for all transitions is crude, and those within an ion's own shell, which colour many such crystals, are missing. With Pu, spin–orbit coupling could lower the edge by anything from almost nothing to about 1.2 eV, and no value from this spectrum is corrected for that. If p, d or f levels of Pu form a band edge, spin–orbit coupling mixes them, which can brighten a weak or forbidden transition, though not one that parity forbids, and can shrink the spread between polarisations. r²SCAN+rVV10 misplaces the f levels of Pu, so the transitions from or to them are unreliable.", "The remaining notes are on the crystal's structure and ground state.", "The ground state's moments on plutonium are the spins alone, without the orbital moments that spin–orbit coupling brings. The real moments on plutonium, and their order, may be quite different, or they may vanish.", "The magnetic order is undecided, since the lowest states are too close to rank with confidence."]}, "run_times": {"this_property": ["HSE06 single point with band energies, 2 runs (24 atoms, 12 k-points, bands at 6 k-points, spin-polarised): 10 to 16 min each on 32 vCPUs (Intel Xeon).", "PBEsol+U single point, with its SCF unconverged (24 atoms, 6 k-points, spin-polarised): 1.7 min on 4 vCPUs (Intel Xeon).", "PBEsol+U single point, 2 runs (24 atoms, 6 k-points, spin-polarised): 25 s to 7.4 min each on 4 vCPUs (Intel Xeon).", "PBEsol+U search for the lowest filling of the orbitals (24 atoms, 6 k-points, spin-polarised, light settings): 4.3 min on 4 vCPUs (Intel Xeon).", "r²SCAN+rVV10 single point with independent-particle optics, 2 runs (24 atoms, 72 k-points, spin-polarised): 62 s (1 k-point for the optics, 84 empty bands) and 29 min (155 empty bands, k·p interpolation between the k-points) on 16 vCPUs (AMD EPYC).", "Together these used 23 vCPU-hours."]}}